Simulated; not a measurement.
{"formula": "PrCuSn2", "space_group": "Cmcm", "property": "electric field gradients and quadrupole couplings", "method": {"name": "r²SCAN", "program": "our DFT code", "known_error": "In our tests on 74 crystals, 83 quadrupole couplings of various elements lay typically 10% from the measured ones, and within 25% four times in five, though small ones can be far off."}, "notes": ["The gradients are for atoms at rest. Vzz is the tensor's principal value of largest size. A coupling is the size of eQVzz/h, for the isotope's tabulated quadrupole moment Q (Stone, IAEA, INDC(NDS)-0833, 2021). A site's number counts its element's sites in the structure's order.", "Spin–orbit coupling is left out, which can move the gradients at and beside Sn. In our tests it moved some heavy elements' by next to nothing, and Bi's in Bi₂Se₃ by over half.", "In our tests on five metals of lanthanides with 4f in the core, each relaxed in both codes, our DFT code's and VASP's gradients at atoms other than the lanthanide and Pt differed by up to a quarter, and small ones and their asymmetries by more.", "Any hyperfine field from the 4f moments of Pr is left out.", "The remaining notes are on the crystal's structure and ground state.", "Pr is calculated as trivalent, with its 4f electrons held in the core, so their moment and levels are left out. Its PAW file is pslibrary's, regenerated with an added f projector that was set by agreement with VASP.", "The ground state's values with spin–orbit coupling are our DFT code's without it, plus the changes that VASP finds in r²SCAN, since our DFT code can't add it with our PAW files that hold 4f electrons in the core."], "caution": "Some of these results are doubtful; see the notes after them.", "values": {"sites": {"Pr": {"Vzz_1e21_V_per_m2": null}, "Cu": {"Vzz_1e21_V_per_m2": -0.62, "asymmetry": 0.79, "Vzz_axis": "along a", "isotope": "63Cu", "quadrupole_coupling_size_MHz": 3.29, "highest_NQR_line_MHz": 1.81}, "Sn1": {"Vzz_1e21_V_per_m2": 10.7, "asymmetry": 0.45}, "Sn2": {"Vzz_1e21_V_per_m2": -16.8, "asymmetry": 0.1}}}, "structure": {"cell": {"a": 4.465, "b": 18.792, "c": 4.555}, "sites": [["Pr", "4c", 0, 0.1052, 0.25], ["Cu", "4c", 0, 0.3238, 0.25], ["Sn", "4c", 0, 0.4565, 0.25], ["Sn", "4c", 0, 0.7493, 0.25]], "relaxed_in": "r²SCAN", "starting_structure": "a calculated one from the Materials Project"}, "ground_state": {"method": "r²SCAN", "program": "our DFT code", "energy_above_hull_meV_per_atom": 24, "magnetic_order_without_4f_moments": "none"}, "notes_on_the_results": {"notes": ["In 10²¹ V/m², Vzz comes out as +2.86 (asymmetry 0.74) at Pr. That isn't given as a value, since the 4f electrons are frozen as a round shell, which leaves out their own gradient.", "By Löwdin's projections, Cu's d orbitals hold 9.75 electrons, and dxy + dx²−y² − (dxz + dyz)/2 − dz² is −0.01, with z along the axis of Vzz. These counts move charge from anions to cations, so they compare only between sites with like neighbours, and to about 0.03 electron. A positive imbalance makes Vzz more positive, but uneven p orbitals, which aren't counted, often outweigh it.", "At Sn1 and Sn2, a coarser mesh of k-points may change the gradient by up to a quarter, or by 0.04 × 10²¹ V/m² where it is small."]}, "run_times": {"this_property": ["Our DFT code, r²SCAN single point with electric field gradients, 2 runs (8 atoms): 17 s (1,050 k-points) and 25 s (1,944 k-points) on 16 vCPUs (AMD EPYC).", "Our DFT code, r²SCAN single point (8 atoms, 560 k-points): 50 s on 4 vCPUs (AMD EPYC).", "Together these used 15 vCPU-minutes."]}}